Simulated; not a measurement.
{"step": "Al(CH3CH(CH2)CH3)(CH3CH(CH3)O)* → Al(CH3CH(CH3)O)* + CH3CH(CH2)CH3*", "abbreviations": {"CH3CH(CH2)CH3": "isobutyl, C4H9"}, "face": "γ-TiAl(110)", "about": "Part of a network of reactions for the thermal atomic layer deposition of TiAl on itself. The slab was cut from the crystal at rev-vdW-DF2's lattice (a = 2.808, c = 4.064 Å), and is 8.4 Å thick, with its lowest 57% of atoms held and Al outermost. Its indices are those of the usual four-atom cell, whose a is √2 times that one. In rev-vdW-DF2 it had the lowest surface energy, by only 1 to 3%, of 8 endings of 5 low-index faces that aren't polar, each in its smallest cell, at chemical potentials midway between those of the film's equilibria with its two neighbouring solids. In rev-vdW-DF2's tests of this slab with Cl, CO and an adatom, a finer k-mesh than the energies' moved an energy of adsorption by up to 0.02 eV (1.3%), a wider cell (where the site was the same) by 0.02 eV (1.4%), and more held layers by 0.09 eV (6.0%), where the percentages are of those energies' mean size. The film is taken to be this form of the crystal, though it may grow in another, or be amorphous. The clean slab has no moment in rev-vdW-DF2, but r²SCAN+rVV10 has a magnetic state that is 5 meV an atom lower, which isn't used.", "method": "Plane-wave PAW DFT in our DFT code. rev-vdW-DF2 made the structures and vibrations, from starts that learned potentials proposed, and r²SCAN+rVV10, optB88-vdW and RPBE are single points on those structures. optB88-vdW is close kin to rev-vdW-DF2, so their agreement shows little, and RPBE has no dispersion, so it binds large fragments too weakly. A star marks what is adsorbed. Each fragment is alone in its cell on a clean face, where a film that grows is crowded and rough. Energies are electronic, with no zero-point energy unless they say so. The slab is Al48Ti36, with its lowest 48 atoms held, in a cell of 1.37 nm² by 27.5 Å, with a dipole correction. Its k-mesh is 2×2 shifted for structures and 3×3 for energies, which are extrapolated from a Gaussian smearing of 0.2 eV. Each energy had a search for lower electronic states. rev-vdW-DF2's also tested for a magnet, and the other methods have spin only where it found one. Wavenumbers are with the slab held still, so by the reduced mass the stretch of a bond to one of its atoms is too low, by up to about half where that atom is much the lighter. Reactants and products are each at their lowest found, and apart, from runs that aren't among those timed here. Atoms count as bonded within 1.22 times the sum of their covalent radii plus 0.1 Å, and hollows of different stacking aren't told apart.", "search": "The learned potential PET-MAD began 18 scans and 40 guesses with the bonds half made, and refined the lowest, which it also tried at 24 other places. Another learned potential climbed from 32 copies of the lowest tops. DFT tried 4 of the lowest paths, and a lower one may exist. Moves between sites and conformers are taken to be faster than the step. One calculator jumped between all these structures, which is the likely cause of any warning on its trajectory's energy.", "known_errors": ["Against 15 barriers of small molecules on Ru, Rh, Ir and NiAl, derived from measurements (three are those of functionals that match molecular beams, one of them RPBE), the mean absolute error was 0.41 eV (46% of the mean size) in rev-vdW-DF2, 0.50 (55%) in r²SCAN+rVV10, 0.35 (39%) in optB88-vdW and 0.16 (18%) in RPBE. On average rev-vdW-DF2 put the 7 from the gas 0.56 eV (77%) too low, the 5 splittings on the surface 0.29 eV (31%) too low and the 3 recombinations 0.28 eV (22%) too high. In rev-vdW-DF2, 29 differences between them of over 0.2 eV (0.87 on average) were 58% off, and 86% had the right sign. So rev-vdW-DF2 missed our pass mark (0.2 eV and 25%, with differences under 50% off and 85% right in sign). RPBE met it. Trends between faces are barely tested. No measured case had a halogen, a precursor or a large ligand, or was on Mo or a silicide.", "In all 26 whole reactions that were checked against tabulated enthalpies (of metal halides, carbonyls and RuO₄), all four methods put the way from the gaseous precursor to the film too far uphill, by a mean 1.6 to 1.9 eV a molecule (47% to 57% of the mean size). Their spread doesn't show this error, and how it's shared among the steps is unknown.", "A random 162 steps were searched again on PET-MAD alone, about three times as hard and from another seed. In rev-vdW-DF2 its top was over 0.1 eV lower (about 14% of a typical barrier) in 24, and that much higher in 11. Only 10 of the lower ones were converged saddles that lead to the products, and those were at most 0.5 eV lower.", "As a test of the program alone, VASP made r²SCAN+rVV10 single points on the same structures for 1099 steps of smaller fragments without spin. Its barriers differed from our DFT code's by a mean 0.004 eV (0.6% of their mean size), and by at most 0.03."], "outcome": "The top is a saddle that was converged on DFT's forces, with a negative curvature along its mode. DFT relaxations from its two sides gave the structures before and after it. Those could stop at 0.05 eV/Å, so either may be a shelf and no true minimum.", "top_above_the_reactants_eV": {"rev-vdW-DF2": 0.98, "r²SCAN+rVV10": 1.01, "optB88-vdW": 1.01, "RPBE": 0.89, "range": "0.12 eV, 12% of their mean size (0.03 eV without RPBE)"}, "reaction_energy_eV": {"rev-vdW-DF2": 0.91, "r²SCAN+rVV10": 0.99, "optB88-vdW": 0.94, "RPBE": 0.59, "range": "0.40 eV, 47% of their mean size (0.08 eV without RPBE)", "signs": "agree"}, "rates": {"about": "By transition-state theory, at kT/h over the highest in free energy of the top and the two sides, with no tunnelling, diffusion or count of equivalent paths. Where two fragments meet, a constant is per site, and is to be multiplied by both coverages. The adsorbate's atoms vibrate harmonically on a rigid slab, with imaginary modes and those under 50 cm⁻¹ raised to that, which understates the entropy of what is loosely bound.", "°C": [200, 300, 400], "forward": {"rev-vdW-DF2_zero_point_change_to_the_top_eV": -0.03, "rev-vdW-DF2_prefactor_over_the_top_at_300_°C_per_s": "5.2e+12", "log10_rate_constant_per_s": {"rev-vdW-DF2": [2.5, 4.3, 5.6], "r²SCAN+rVV10": [2.2, 4.1, 5.4], "optB88-vdW": [2.3, 4.1, 5.4], "RPBE": [3.6, 5.2, 6.3], "range": [1.4, 1.1, 0.9], "range_without_RPBE": [0.3, 0.2, 0.2]}}, "backward": {"rev-vdW-DF2_zero_point_change_to_the_top_eV": 0.0, "rev-vdW-DF2_prefactor_over_the_top_at_300_°C_per_s": "4.3e+11", "log10_rate_constant_per_s": {"rev-vdW-DF2": [10.8, 11.0, 11.1], "r²SCAN+rVV10": [11.3, 11.4, 11.4], "optB88-vdW": [10.9, 11.0, 11.1], "RPBE": [8.4, 8.9, 9.3], "range": [2.9, 2.5, 2.1], "range_without_RPBE": [0.5, 0.4, 0.3]}}}, "in_rev-vdW-DF2": {"apart": {"Al(CH3CH(CH2)CH3)(CH3CH(CH3)O)*": "Al to 4 Al and 1 Ti; O to 1 Al", "Al(CH3CH(CH3)O)*": "Al to 4 Al and 1 Ti", "CH3CH(CH2)CH3*": "C to 1 Al"}, "along_the_path": {"before": {"eV_against_the_top_on_the_structures_mesh": -0.9, "parting_Al1–C2_Å": 2.01, "bonded": "Al to 4 Al and 1 Ti; O to 1 Al"}, "top": {"eV_against_the_top_on_the_structures_mesh": 0.0, "parting_Al1–C2_Å": 2.51, "bonded": "Al to 4 Al and 1 Ti; C to 1 Al"}, "after": {"eV_against_the_top_on_the_structures_mesh": -0.05, "parting_Al1–C2_Å": 3.22, "bonded": "Al to 4 Al and 1 Ti; C to 1 Al"}}, "at_the_top": {"bonds_to_the_slab_Å": {"Al1–Ti(s)": [2.56], "Al1–Al(s)": [2.65, 2.85, 2.86, 2.98], "C2–Al(s)": [2.13]}, "own_bonds_Å": {"Al1–C2": 2.51, "C2–C5": 1.55, "C5–C7": 1.53, "C5–C11": 1.53, "C15–C19": 1.52, "C19–C21": 1.53, "Al1–O25": 1.72, "C19–O25": 1.42}, "bader_charge_e": -0.84, "bader_charges_e": {"Al1": 0.82, "C2": -0.74, "C5": 0.09, "C7": 0.02, "C11": 0.0, "C15": 0.03, "C19": 0.54, "C21": 0.02, "O25": -1.38}, "work_function_eV": {"clean": 4.29, "with_it": 3.91}, "d_band_centre_of_the_bonded_atoms_when_clean_eV": 1.13, "largest_move_of_a_slab_atom_Å": 0.37, "wavenumbers_cm-1": "7i 24 42 44 62 68 95 110 127 140 146 173 209 217 230 246 271 336 350 361 381 421 459 497 528 646 781 849 888 897 914 933 940 988 1013 1026 1117 1118 1145 1150 1156 1183 1290 1309 1312 1320 1345 1347 1362 1363 1378 1423 1425 1427 1430 1439 1440 1450 1452 2831 2846 2867 2888 2904 2912 2928 2939 2968 2976 2990 2995 2998 3005 3012 3020", "structure_Å": "Al1 0.00 0.00 1.25; C2 2.04 -0.91 2.40; H3 3.10 -0.58 2.39; H4 1.56 0.01 2.80; C5 1.87 -2.03 3.45; H6 1.94 -1.55 4.45; C7 3.00 -3.05 3.38; H8 2.90 -3.81 4.16; H9 3.01 -3.57 2.40; H10 3.99 -2.57 3.49; C11 0.50 -2.72 3.37; H12 -0.33 -2.00 3.47; H13 0.39 -3.47 4.17; H14 0.38 -3.23 2.40; C15 -2.03 0.80 4.72; H16 -1.91 1.14 5.76; H17 -2.37 -0.24 4.72; H18 -2.79 1.42 4.23; C19 -0.71 0.92 3.96; H20 0.05 0.30 4.48; C21 -0.20 2.36 3.91; H22 -0.04 2.76 4.92; H23 -0.93 3.00 3.39; H24 0.75 2.43 3.36; O25 -0.90 0.42 2.65; Ti(s) -0.08 0.15 -1.30; Al(s) 1.97 1.59 -0.05; Al(s) -2.22 1.54 -0.01; Al(s) 2.11 -1.28 0.30; Al(s) -2.25 -1.24 -0.02"}}, "run_times": ["a search for a fragment's poses with the learned potential PET-MAD (109 atoms): 2,206 s on 16 vCPUs (Intel Xeon).", "a search for a step's saddles with the learned potential PET-MAD (109 atoms): 1,785 s on 16 vCPUs (AMD EPYC).", "rev-vdW-DF2 search for a saddle and its ends in our DFT code, with the learned potential PET-MAD choosing the steps, 2 runs (109 atoms): 621 to 2,335 s each on 16 vCPUs (AMD EPYC, Intel Xeon).", "rev-vdW-DF2 relaxation of a slab in our DFT code (84 atoms): 24 s on 16 vCPUs (AMD EPYC).", "rev-vdW-DF2 single point on a slab in our DFT code, with a search for lower electronic states, 3 runs (84 to 109 atoms): 22 to 388 s each on 16 vCPUs (AMD EPYC).", "r²SCAN+rVV10 single point on a slab in our DFT code, with a search for lower electronic states, 2 runs (84 to 109 atoms): 122 to 153 s each on 16 vCPUs (AMD EPYC).", "optB88-vdW single point on a slab in our DFT code, with a search for lower electronic states, 2 runs (84 to 109 atoms): 37 to 77 s each on 16 vCPUs (AMD EPYC, Intel Xeon).", "RPBE single point on a slab in our DFT code, with a search for lower electronic states, 2 runs (84 to 109 atoms): 27 to 49 s each on 16 vCPUs (AMD EPYC).", "searches for saddles and their ends with a learned potential, and not DFT (109 atoms): 20 s on one shared H100.", "rev-vdW-DF2 force constants of an adsorbate by finite differences in our DFT code, 5 runs (109 atoms): 471 to 884 s each on 16 vCPUs (AMD EPYC)."]}